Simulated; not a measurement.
{"formula": "Sr6SnSi2", "space_group": "Immm", "property": "Mössbauer parameters", "of": {"nucleus": "119Sn"}, "method": {"name": "r²SCAN", "program": "dft", "known_error": "In our tests its isomer shifts missed 27 measured ones by 0.12 mm/s on average, and its splittings were typically a quarter off, and too large for tin(II)."}, "notes": ["The parameters are for atoms at rest. Velocities are for the γ ray of 23.87 keV. The splitting has the sign of eQVzz, for the excited level's tabulated quadrupole moment Q of −132 mb (Stone, IAEA, INDC(NDS)-0833, 2021). A site's number counts its element's sites in the structure's order.", "The hyperfine field rests on the calculated magnetic order, leaves out its orbital and dipolar parts, and isn't given as a value. At Sb in Pd₂MnSb it was 15% too large (Phys. Rev. C 13, OSTI 7362589).", "The isomer shift is against CaSnO₃ or SnO₂, from the density at the nucleus by a straight line that is fitted to the measured shifts of 27 sites. How well it ranks similar crystals hasn't been tested.", "Spin–orbit coupling is left out, which can move the gradients at and beside Sn. In our tests it moved some heavy elements' by next to nothing, and Bi's in Bi₂Se₃ by over half.", "The gradients are those of the magnetic state, whose order, uneven filling of the orbitals or slight distortion can give a site a gradient or an asymmetry that the structure's symmetry forbids."], "caution": "The crystal's structure or ground state is in some doubt; see the notes after the results.", "values": {"sites": {"Sn1": {"isomer_shift_mm_per_s": 2.08, "quadrupole_splitting_mm_per_s": -1.51, "Vzz_1e21_V_per_m2": 18.2, "asymmetry": 0.1, "Vzz_axis": "along b (towards a neighbouring Si)", "contact_hyperfine_field_T": null}, "Sn2": {"isomer_shift_mm_per_s": 1.87, "quadrupole_splitting_mm_per_s": 0.49, "Vzz_1e21_V_per_m2": -5.97, "asymmetry": 0.0, "Vzz_axis": "along c", "contact_hyperfine_field_T": null}}, "mean_isomer_shift_mm_per_s": 1.98}, "structure": {"cell": {"a": 10.436, "b": 10.825, "c": 11.426}, "sites": [["Sr", "8l", 0, 0.1952, 0.2438], ["Sr", "8m", 0.3186, 0, 0.334], ["Sr", "8n", 0.2791, 0.1783, 0], ["Sn", "2a", 0, 0, 0], ["Sn", "2c", 0.5, 0.5, 0], ["Si", "4g", 0, 0.3304, 0], ["Si", "4j", 0.5, 0, 0.1086]], "relaxed_in": "r²SCAN", "starting_structure": "a calculated one from the Alexandria database"}, "ground_state": {"method": "r²SCAN", "program": "dft", "energy_above_hull_meV_per_atom": 72, "magnetic_order": "ferromagnetic", "kind_of_order_is_decided_in_this_method": false}, "notes_on_the_results": {"notes": ["At Sn1 the calculation gives a contact hyperfine field of +0.2 T, counted as positive along the crystal's net spin moment.", "At Sn2 the calculation gives a contact hyperfine field of +2.1 T, counted as positive along the crystal's net spin moment.", "By Löwdin's projections, Sn1's valence shell holds 1.38 s and 3.08 p electrons, of which the p orbital along the axis of Vzz holds 0.83 electrons, and the two across it 1.12 each on average; Sn2's valence shell holds 1.39 s and 3.36 p electrons, of which the p orbital along the axis of Vzz holds 1.16 electrons, and the two across it 1.10 each on average. These counts move charge from anions to cations, so they compare only between sites with like neighbours, and to about 0.03 electron. In our tests such counts followed large changes of a gradient, but not always those of about 10%. In a few test crystals an s electron was worth about +3.6 mm/s of shift, and a p electron −0.4.", "The remaining notes are on the crystal's structure and ground state.", "The magnetic order is undecided, since a rougher run with opposed spins, which are slight within the atomic spheres, ended near or below parallel spins and wasn't followed up. DFT often gives a metal weak moments that the real one lacks, so this one's may not be real."]}, "run_times": {"this_property": ["r²SCAN single point with electric field gradients, 2 runs (18 atoms, spin-polarised): 44 s (192 k-points) and 1.9 min (288 k-points) on 16 vCPUs.", "r²SCAN single point (18 atoms, 192 k-points, spin-polarised): 99 s on 16 vCPUs (Intel Xeon).", "Together these used 69 vCPU-minutes."]}}